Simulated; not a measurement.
{"formula": "CHCuN7", "space_group": "P2_12_12_1", "property": "relaxed structure and formation energy", "method": {"name": "r²SCAN+rVV10", "program": "dft", "known_error": "On molecular and organic crystals with hydrogen in our tests, none with a Hubbard U, it put 14 formation energies 0.1 eV per atom below their measured enthalpies, and made volumes 5% too small, on average. Its competing phases and elements may have used any of our builds. Put on one zero, their energies agreed within 0.13 meV per atom in nine of ten, but about one magnetic run in fifty ended in another state."}, "notes": ["The hull is built from a list of measured and predicted phases of these elements, in the same method. Most of those were relaxed by a learned potential and then loosely by DFT, which in a few left the potential's cell as it was.", "In our tests the cohesive energies of 22 transition metals missed by 0.4 eV per atom on average, and a compound carries its elements' errors in proportion.", "An organic compound can lie far above the hull and still keep, since its bonds change only over high barriers.", "The groups are judged by their atoms' distances, and leave out bonds to metals.", "A label such as N1 counts that element's sites, in the structure's order.", "The formation energy is relative to fcc Cu, graphite, N₂ molecules and H₂ molecules.", "Our list of phases has no other structure of this formula, so none was compared.", "r²SCAN makes azides too stable beside N₂. In our tests without dispersion, 11 metal azides all came out below their measured formation enthalpies (Gray and Waddington, 1956, Proc. R. Soc. Lond. A 235, 106), by 0.5 to 1.1 eV for each N₃ group. So an azide can seem stable though the real one would release energy by giving off N₂.", "Without a U, the gap in r²SCAN+rVV10 of a compound with moments on an open d shell can be several times too narrow.", "r²SCAN+rVV10 can choose the wrong magnetic order, or give one to a crystal that really has none."], "structure": {"cell": {"a": 6.688, "b": 7.361, "c": 9.545}, "sites": [["Cu", "4a", 0.0879, 0.2349, 0.4825], ["C", "4a", 0.1748, 0.9979, 0.7392], ["N", "4a", 0.0063, 1.0046, 0.2307], ["N", "4a", 0.0733, 0.9041, 0.1292], ["N", "4a", 0.1628, 0.0678, 0.3018], ["N", "4a", 0.169, 0.6071, 0.9712], ["N", "4a", 0.1776, 0.443, 0.9825], ["N", "4a", 0.1833, 0.2884, 0.9909], ["N", "4a", 0.2273, 0.1013, 0.6314], ["H", "4a", 0.0224, 0.9736, 0.7711]], "relaxed_in": "r²SCAN+rVV10", "before_relaxation": {"source": "a measured one from the Crystallography Open Database", "space_group": "P2_12_12_1", "cell": {"a": 6.735, "b": 7.509, "c": 9.682}, "sites": [["Cu", "4a", 0.0853, 0.2322, 0.4812], ["C", "4a", 0.1752, 0.9959, 0.7359], ["N", "4a", 0.0084, 0.9982, 0.2331], ["N", "4a", 0.0753, 0.9007, 0.131], ["N", "4a", 0.1648, 0.0646, 0.3008], ["N", "4a", 0.1732, 0.6128, 0.974], ["N", "4a", 0.184, 0.4494, 0.9801], ["N", "4a", 0.1912, 0.2998, 0.9828], ["N", "4a", 0.2246, 0.0982, 0.6297], ["H", "4a", 0.0453, 0.9698, 0.7616]]}}, "values": {"formation_energy_eV_per_atom": 0.35, "energy_above_hull_meV_per_atom": 435, "cohesive_energy_eV_per_atom": 4.43, "band_gap_eV": 1.25, "gap_is_direct": false, "least_direct_gap_eV": 1.35, "density_g_per_cm3": 2.47, "volume_Å3_per_atom": 11.75, "magnetic_order": "antiferromagnetic", "kind_of_order_is_decided_in_this_method": true, "net_moment_μB_per_formula_unit": 0.0, "covalent_groups_of_non_metals_per_formula_unit": {"CHN4": 1, "N3": 1}, "dimensions_of_bonding": 3, "is_polar": false, "nearest_neighbours_Å": {"C–H": 1.08, "N–N": 1.14, "C–N": 1.33, "Cu–N": 1.96}, "neighbours": {"Cu": "5 N at 1.96 to 2.18 Å [CuN₅ square pyramid; 3 more N at 2.81 to 2.85 Å]", "C": "1 H at 1.08 Å and 2 N at 1.33 Å (N–C–N 110°)", "N1": "2 N at 1.30 and 1.33 Å (108° apart)", "N2": "2 N at 1.30 and 1.33 Å (111° apart) and 1 Cu at 1.96 Å", "N3 and N7": "1 C at 1.33 Å, 1 N at 1.33 Å (C–N–N 105 to 107°) and 1 Cu at 1.96 to 2.18 Å", "N4": "1 N at 1.21 Å and 2 Cu at 2.00 and 2.01 Å", "N5": "2 N at 1.14 and 1.21 Å (179° apart)", "N6": "1 N at 1.14 Å", "H": "1 C at 1.08 Å"}, "shortest_distances_of_other_pairs_Å": {"Cu–Cu": 3.37}, "lowest_mixture_of_other_formulas": [{"formula": "N2", "space_group": "P4_2/mnm", "share_of_atoms": 0.6, "formation_energy_eV_per_atom": -0.047, "structure_is_from": "the Materials Project"}, {"formula": "C3H6N6", "space_group": "P2_1/c", "share_of_atoms": 0.25, "formation_energy_eV_per_atom": -0.23}, {"formula": "Cu", "share_of_atoms": 0.1}, {"formula": "C", "share_of_atoms": 0.05}], "energy_above_that_mixture_meV_per_atom": 435}, "measured": ["Measured at an unlisted temperature: a = 6.735 Å, b = 7.509 Å and c = 9.682 Å (Xie et al., CrystEngComm, 2015; COD 7220386). The relaxed volume is 4.0% smaller. In the measured cell, the relaxed fractional coordinates put every atom but H within 0.13 Å of its measured place, and every H within 0.19 Å. A measured place of H is often rough, above all where it was found with X-rays, which hardly see H and put it too near the atom that it is bonded to.", "Measured: volume 12.24 Å³/atom (293 K, diffraction).", "Measured: volume 12.15 Å³/atom (173 K, diffraction)."], "notes_on_the_results": {"notes": ["DFT reaches this structure both by itself and after a learned potential has taken the relaxation's first steps. No distortion of lower symmetry was looked for, except any that an order of spins or orbitals brings, so the crystal may be unstable against one.", "Through its 5 N, Cu shares corners with 2 Cu (Cu–N–Cu 114°). That count leaves out C.", "The relaxed crystal is itself among the listed phases, and the Materials Project or the COD lists a sample in its space group.", "The band gap is indirect, from the zone-boundary point k = (0, 0.5, 0) to Γ. The least direct gap lies at a point near k = (0.3, 0.22, 0.02). Here k is in the reciprocal axes of the conventional cell."]}, "run_times": {"relaxation_and_ground_state": ["The learned potential PET-MAD, first guess at the structure, which DFT may not use (40 atoms): 30 s on 4 vCPUs (AMD EPYC).", "r²SCAN+rVV10 single point, 23 runs (spin-polarised): from 14 s (40 atoms, 24 k-points, light settings) to 77 s (40 atoms, 90 k-points) on 16 vCPUs (AMD EPYC), summing to 12 min.", "r²SCAN+rVV10 single point (40 atoms, 24 k-points, light settings): 23 s on 4 vCPUs (AMD EPYC).", "r²SCAN+rVV10 relaxation, 4 runs (40 atoms, spin-polarised): from 38 s (24 k-points, 8 steps) to 1.8 min (54 k-points, 7 steps) on 16 vCPUs (AMD EPYC), summing to 4.1 min.", "r²SCAN+rVV10 single point with band energies, 3 runs (40 atoms, 90 k-points, spin-polarised): from 59 s (bands at 15 k-points) to 1.8 min (bands at 76 k-points) on 16 vCPUs (AMD EPYC), summing to 3.9 min.", "Together these used 5.3 vCPU-hours."]}}